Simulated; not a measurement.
{"series": "Capture at the levels of Nb_In in zinc-blende InP", "what_changes": "the charge", "about": "These values are gathered from the members' own records, and the series may have further members that aren't given here. A pair of members is compared in the methods that have both. The methods disagree on it if two put it in opposite orders, each by more than any stated margin, and it's otherwise too close to tell if one is within that margin. Signs are counted likewise. A percentage is null where the mean size is within the margin. Agreement between methods doesn't show that they're right.", "quantities": [{"quantity": "the level above the valence band, in eV", "methods_and_checks": ["DFT, in supercells of 120 to 224 sites, with the screened hybrid HSE06, r²SCAN with 1/ε∞ of exact exchange (DD-r²SCAN), the middle-range hybrid HISS and plain r²SCAN. Each has its own band edges and its own curves, along the line between the two charges' minima. A small v is a vacancy. HSE06's levels passed their lab check, missing 55 measured ones, mostly in Si, Ge and GaN, by 0.13 eV on average (10% of the gap), while HISS's and r²SCAN's failed it. HSE06's differences within a host missed by 0.14 eV, nearly their own mean size, its only three in oxides were about 0.4 eV too shallow, and no gate oxide or silicon nitride was checked."], "members": [{"member": "(+2/+1)", "HSE06": 0.25, "DD-r²SCAN": 0.29, "HISS": 0.2, "r²SCAN": 0.16}, {"member": "(+1/0)", "DD-r²SCAN": 0.63, "HISS": 0.63, "r²SCAN": 0.46}]}, {"quantity": "the mean of the two charges' relaxation energies, in eV", "methods_and_checks": ["DFT, in supercells of 120 to 224 sites, with the screened hybrid HSE06, r²SCAN with 1/ε∞ of exact exchange (DD-r²SCAN), the middle-range hybrid HISS and plain r²SCAN. Each has its own band edges and its own curves, along the line between the two charges' minima. A small v is a vacancy. These missed their lab check: 20 in HSE06, mostly in GaN, were too large by 0.17 eV on average (53% of their mean), as an offset and not a factor, though changes within a host were good to 28%."], "members": [{"member": "(+2/+1)", "HSE06": 0.17, "DD-r²SCAN": 0.16, "HISS": 0.21, "r²SCAN": 0.13}, {"member": "(+1/0)", "HSE06": 0.14, "DD-r²SCAN": 0.14, "HISS": 0.17, "r²SCAN": 0.12}], "agreement": {"margin": 0.03, "all methods": {"on_each_member's_sign": {"disagree": 0}, "on_each_pair's_order": {"agree": 0, "disagree": 0}}, "DD-r²SCAN against HSE06": {"on_each_member's_sign": {"disagree": 0}, "on_each_pair's_order": {"agree": 0, "disagree": 0}, "mean_difference": -0.005, "mean_absolute_difference_as_percent_of_the_mean_size": 3.2, "mean_absolute_difference_in_changes_between_members_as_percent_of_their_mean_size": null}, "HISS against HSE06": {"on_each_member's_sign": {"disagree": 0}, "on_each_pair's_order": {"agree": 0, "disagree": 0}, "mean_difference": 0.035, "mean_absolute_difference_as_percent_of_the_mean_size": 22.6, "mean_absolute_difference_in_changes_between_members_as_percent_of_their_mean_size": null}, "r²SCAN against HSE06": {"on_each_member's_sign": {"disagree": 0}, "on_each_pair's_order": {"agree": 0, "disagree": 0}, "mean_difference": -0.03, "mean_absolute_difference_as_percent_of_the_mean_size": 19.4, "mean_absolute_difference_in_changes_between_members_as_percent_of_their_mean_size": null}}}, {"quantity": "the classical barrier to capturing an electron, in eV, where the level is in the gap and the curves give one under 2.5", "methods_and_checks": ["DFT, in supercells of 120 to 224 sites, with the screened hybrid HSE06, r²SCAN with 1/ε∞ of exact exchange (DD-r²SCAN), the middle-range hybrid HISS and plain r²SCAN. Each has its own band edges and its own curves, along the line between the two charges' minima. A small v is a vacancy. These missed their lab check: half of 16 in HSE06 were 0.12 to 2.3 eV where the measured activation energy is under 0.09, so a high one doesn't show that the real capture is slow."], "members": [{"member": "(+2/+1)", "note": "HSE06's, DD-r²SCAN's, HISS's and r²SCAN's rest on an extended curve."}, {"member": "(+1/0)"}]}, {"quantity": "the classical barrier to capturing a hole, in eV, where the level is in the gap and the curves give one under 2.5", "methods_and_checks": ["DFT, in supercells of 120 to 224 sites, with the screened hybrid HSE06, r²SCAN with 1/ε∞ of exact exchange (DD-r²SCAN), the middle-range hybrid HISS and plain r²SCAN. Each has its own band edges and its own curves, along the line between the two charges' minima. A small v is a vacancy. These missed their lab check: half of 16 in HSE06 were 0.12 to 2.3 eV where the measured activation energy is under 0.09, so a high one doesn't show that the real capture is slow."], "members": [{"member": "(+2/+1)", "HSE06": 0.01, "DD-r²SCAN": 0.03, "HISS": 0.0, "r²SCAN": 0.0}, {"member": "(+1/0)", "note": "HSE06's, DD-r²SCAN's, HISS's and r²SCAN's rest on an extended curve."}]}]}